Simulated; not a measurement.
{"formula": "La2RuRh3P4", "space_group": "P-4m2", "property": "surface energy and work function", "of": {"face": "(1 1 2)", "termination": "Rh, with P at 0.10 Å beneath it as cut"}, "method": {"name": "r²SCAN on a slab", "program": "dft", "known_error": "In our r²SCAN tests, work functions were 0.2 eV too low on average and up to 0.7 (37 faces of 16 crystals), and five elements' mean surface energies within 21% of measurement; compounds' are untested."}, "notes": ["The surface stress is rough: in our test on one face of a metal, it went from 0.8 to 1.9 N/m with the mesh and the thickness.", "The cut breaks 11.9 La–P (3.11 to 3.22 Å), 11.9 La–Rh (3.22 to 3.35 Å), 9.0 Rh–P (2.35 to 2.44 Å), 3.0 La–Ru (3.27 Å), 3.0 Ru–P (2.44 Å) and 3.0 Ru–Rh (2.97 Å) bonds per nm², for the two new faces together.", "The slab is bare and stoichiometric. A learned potential (PET-OMat) chose its cut and starting positions, from which r²SCAN relaxed it. A reconstruction may have been missed, and no other thickness was tried."], "structure": {"cell": {"a": 4.197, "c": 9.6}, "sites": [["La", "2g", 0, 0.5, 0.2611], ["Ru", "1a", 0, 0, 0], ["Rh", "1b", 0.5, 0.5, 0], ["Rh", "2g", 0, 0.5, 0.6101], ["P", "1c", 0.5, 0.5, 0.5], ["P", "1d", 0, 0, 0.5], ["P", "2g", 0, 0.5, 0.8695]], "relaxed_in": "r²SCAN", "starting_structure": "a calculated one from the Alexandria database", "slab": {"atoms": 50, "thickness_A": 12.6, "surface_cell": {"a": 5.94, "b": 11.29, "gamma": 90.0}}}, "values": {"surface_energy_J_per_m2": 1.16, "work_function_eV": 3.87, "tensile_surface_stress_averaged_over_directions_N_per_m": 2.0, "outer_atoms_move_out_from_slab_middle_A": {"Rh": -0.17}}, "ground_state": {"method": "r²SCAN", "program": "dft", "energy_above_hull_meV_per_atom": 5, "magnetic_order": "none"}, "run_times": {"this_property": ["The learned potential PET-OMat, first guess at the structure, which DFT may not use (10 atoms): 10 s on 4 vCPUs (AMD EPYC).", "The learned potential PET-OMat, screening and relaxations of candidate slabs, 3 runs (at most 112 atoms): from 22 s (1 face) to 4.7 min (13 faces) on 16 vCPUs, summing to 6.7 min.", "r²SCAN relaxation in a fixed cell, 4 runs (cell with vacuum): from 52 s (20 atoms, 81 k-points, 5 steps) to 2.4 min (40 atoms, 49 k-points, 5 steps) on 16 vCPUs, summing to 6.5 min.", "r²SCAN single point, 8 runs: from 8 s (10 atoms, 1,183 k-points) to 2.5 min (40 atoms, 100 k-points, cell with vacuum) on 16 vCPUs, summing to 9.0 min.", "Together these used 5.9 vCPU-hours.", "These runs were for 4 cuts of its faces together."]}}